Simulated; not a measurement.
{"formula": "K4Pa3TaN8", "space_group": "R-3m", "property": "spin–orbit splittings at the band edges", "method": {"name": "r²SCAN with spin–orbit coupling", "program": "dft", "known_error": "In our tests on 11 semiconductors with no atom heavier than tellurium, r²SCAN's split-off energies were typically 5% under the measured ones (in Carrier and Wei, arXiv:cond-mat/0403409), while its gaps are usually too narrow, and its spin splittings have had only one test against measurement (Sakano et al., arXiv:1205.3005)."}, "notes": ["The bands, and so the gap, were made self-consistent with spin–orbit coupling, with no atom moved.", "The crystal has an inversion, which with time reversal keeps every level twofold, so no band's spins are split.", "Coordinates of k are in the reciprocal axes of the conventional cell.", "The remaining notes are on the crystal's structure and ground state.", "Few compounds of Pa have been made, so a missing competing phase is likelier than usual.", "The gap in r²SCAN is typically 20 to 30% too narrow, by our tests.", "With spin–orbit coupling a gap in r²SCAN is usually too narrow, so it needn't be nearer the real one than the gap without."], "values": {"r²SCAN_gap_without_the_coupling_eV": 1.78, "r²SCAN_gap_with_the_coupling_eV": 1.37, "valence_top_at": "Γ", "conduction_bottom_at": "zone-boundary point k = (0, 0.5, 1)", "valence_spin_splitting_meV": 0, "valence_spin_splitting_coefficient_α_eV_Å": 0, "conduction_spin_splitting_meV": 0, "conduction_spin_splitting_coefficient_α_eV_Å": 0}, "structure": {"cell": {"a": 6.965, "c": 19.159}, "sites": [["K", "3a", 0, 0, 0], ["K", "9e", 0.5, 0, 0], ["Pa", "9d", 0.5, 0, 0.5], ["Ta", "3b", 0, 0, 0.5], ["N", "6c", 0, 0, 0.2217], ["N", "18h", 0.1579, 0.8421, 0.5547]], "relaxed_in": "r²SCAN", "starting_structure": "a calculated one from the Alexandria database"}, "ground_state": {"method": "r²SCAN", "program": "dft", "energy_above_hull_meV_per_atom": 65, "magnetic_order": "none"}, "notes_on_the_results": {"notes": ["Without the coupling, the valence edge at Γ has three levels within 117 meV. With it, the second pair of levels there lies 384 meV lower than the first, and the third 682 meV lower. The closest fit to one threefold level has a split-off energy of 483 meV. That doesn't count as a value, since the fit misses one of the levels by 158 meV.", "Without the coupling, the conduction edge isn't a threefold level that lies clear of the other bands, so it gets no split-off energy."]}, "run_times": {"this_property": ["r²SCAN+SOC single point with band energies (16 atoms, 50 k-points, with a search for the band edges over many further k-points): 14 s on 16 vCPUs (Intel Xeon)."]}}